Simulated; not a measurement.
{"formula": "Cs2NaHgF6", "space_group": "Fm-3m", "property": "phonon spectrum", "method": {"name": "harmonic phonons by finite displacements in r²SCAN", "program": "Our DFT code for the forces and phonopy 4.13 for the interpolation, with our own scripts for the force constants and sums", "known_error": "In our tests of r²SCAN, 11 of 136 crystals with a measured structure had an imaginary mode, and in 7 crystals whose lowest mode was at 20i to 73i cm⁻¹, VASP's lay within 9 cm⁻¹ of it."}, "notes": ["The force constants are from frozen waves at 3 distinct wavevectors, on a superlattice that is at least 12 Å across.", "The electrons are smeared by 0.15 eV, which weakens any anomaly that comes from the Fermi surface.", "The zone's boundary is listed only where a wave doubles the cell.", "The k-points can move a metal's low modes far: in our tests a denser mesh raised one by half in one metal, and made a large imaginary one real in another.", "The spectrum is that of this magnetic state, and weak moments that the real metal lacks could hide an instability.", "The dispersion's lines are in the reciprocal axes of the conventional cell, and run from Γ up to the wave that doubles the primitive cell. A point with * is interpolated, which is least sure for the lowest branches, and can make a real mode imaginary.", "A negative frequency is an imaginary one.", "The values leave out spin–orbit coupling.", "The remaining notes are on the crystal's structure and ground state.", "Without a U, r²SCAN can turn an insulating oxide or halide with moments into a metal.", "r²SCAN can give a metal moments that are too large, or that the real one lacks, and can choose the wrong order."], "caution": "Some of these results are doubtful; see the notes after them.", "values": {"has_imaginary_modes": true, "most_imaginary_frequency_cm-1": -140, "most_imaginary_at": "X", "highest_frequency_cm-1": 417, "optical_frequencies_at_gamma_cm-1": [-111, -111, 71, 71, 71, 80, 80, 80, 94, 94, 94, 132, 132, 132, 154, 154, 154, 158, 158, 158, 194, 194, 194, 377, 377, 377, 417], "frequencies_at_zone_boundary_cm-1": {"X": [-140, 57, 57, 58, 58, 60, 62, 74, 74, 75, 99, 117, 117, 137, 137, 140, 147, 147, 154, 154, 169, 194, 197, 197, 208, 220, 312, 377, 377, 380], "L": [-48, -48, 49, 49, 61, 67, 85, 85, 85, 90, 90, 102, 128, 134, 134, 141, 141, 153, 153, 159, 159, 162, 189, 189, 191, 195, 306, 365, 365, 411]}, "dispersion_cm-1": {"(ζ, 0, 0)": {"ζ = 0": [-111, -111, 0, 0, 0, 71, 71, 71, 80, 80, 80, 94, 94, 94, 132, 132, 132, 154, 154, 154, 158, 158, 158, 194, 194, 194, 377, 377, 377, 417], "ζ = 1/2*": [-128, 31, 31, 46, 66, 68, 68, 73, 77, 77, 96, 105, 105, 135, 135, 136, 137, 151, 151, 156, 156, 176, 177, 194, 194, 204, 322, 377, 377, 409], "ζ = 1": [-140, 57, 57, 58, 58, 60, 62, 74, 74, 75, 99, 117, 117, 137, 137, 140, 147, 147, 154, 154, 169, 194, 197, 197, 208, 220, 312, 377, 377, 380]}, "(ζ, ζ, 0)": {"ζ = 0": [-111, -111, 0, 0, 0, 71, 71, 71, 80, 80, 80, 94, 94, 94, 132, 132, 132, 154, 154, 154, 158, 158, 158, 194, 194, 194, 377, 377, 377, 417], "ζ = 1/2*": [-39, -27, 42, 62, 63, 64, 75, 75, 80, 92, 104, 109, 114, 124, 137, 138, 143, 151, 154, 155, 157, 175, 177, 191, 197, 201, 298, 365, 377, 408], "ζ = 1": [-140, 57, 57, 58, 58, 60, 62, 74, 74, 75, 99, 117, 117, 137, 137, 140, 147, 147, 154, 154, 169, 194, 197, 197, 208, 220, 312, 377, 377, 380]}, "(ζ, ζ, ζ)": {"ζ = 0": [-111, -111, 0, 0, 0, 71, 71, 71, 80, 80, 80, 94, 94, 94, 132, 132, 132, 154, 154, 154, 158, 158, 158, 194, 194, 194, 377, 377, 377, 417], "ζ = 1/4*": [-71, -71, 37, 37, 49, 69, 72, 72, 75, 86, 86, 98, 106, 106, 130, 137, 137, 156, 156, 157, 157, 163, 174, 191, 191, 194, 341, 372, 372, 416], "ζ = 1/2": [-48, -48, 49, 49, 61, 67, 85, 85, 85, 90, 90, 102, 128, 134, 134, 141, 141, 153, 153, 159, 159, 162, 189, 189, 191, 195, 306, 365, 365, 411]}}, "density_of_states": {"bin_width_cm-1": 25, "percent_of_modes": [1, 4, 15, 11, 8, 13, 15, 11, 4, 0, 0, 2, 1, 0, 4, 4, 2], "percent_imaginary": 4.5}, "mean_frequency_cm-1": null, "zero_point_energy_meV_per_atom": null, "vibrational_entropy_J_per_K_mol_atoms": null, "isochoric_heat_capacity_J_per_K_mol_atoms": null}, "structure": {"cell": {"a": 8.973}, "sites": [["Cs", "8c", 0.25, 0.25, 0.25], ["Na", "4a", 0, 0, 0], ["Hg", "4b", 0.5, 0.5, 0.5], ["F", "24e", 0.2561, 0, 0]], "relaxed_in": "r²SCAN", "starting_structure": "a calculated one from the Alexandria database"}, "ground_state": {"method": "r²SCAN", "program": "our DFT code", "energy_above_hull_meV_per_atom": 0, "magnetic_order": "ferromagnetic"}, "notes_on_the_results": {"notes": ["The imaginary modes weren't calculated again with more k-points, although too few can make one where the bands are steep.", "There are imaginary modes at 3 of the 3 wavevectors that were calculated. The lowest calculated mode is 140i cm⁻¹ at X. It has 100% of its kinetic energy on F, and moves the atoms mostly across the wavevector. F moves furthest. So in r²SCAN the crystal would distort at 0 K, but that functional can invent such a mode in a magnetic metal. In our test it gave a stable ferromagnet (hcp Co) a mode of about 250i cm⁻¹ in two codes, where PBEsol has a real one at 266 cm⁻¹.", "The sums over the modes don't count as values, since they need every mode to be real. With every imaginary mode, which is 4.5% of all, taken as a real one of the same size, the sums over the zone give a mean frequency of 152 cm⁻¹, a zero-point energy of 28.2 meV per atom, and at 298 K an entropy of 38.3 and a heat capacity of 23.5 J/(K·mol of atoms). The lowest gap in the spectrum runs from 225 to 265 cm⁻¹.", "It's calculated as a metal, without LO–TO splitting, so if the real crystal has a gap, the top of each band of modes may be too low.", "The forces are those of its calculated ferromagnetic order at 0 K.", "The remaining notes are on the crystal's structure and ground state.", "The Hg ions lie on a symmetry axis and, by a rough count from the net moment, may have their d level partly filled. Uniform strains that split it led to no clearly lower state, but no run started from a Jahn–Teller distortion that alternates from ion to ion. So r²SCAN could have missed a gap that needs such a distortion, or an order of the orbitals or charges."]}, "run_times": {"this_property": ["Our DFT code, r²SCAN single point (10 atoms, 8×8×8 k-mesh, spin-polarised): 33 s on 4 vCPUs (Intel Xeon).", "Our DFT code, r²SCAN single point, 12 runs (spin-polarised): from 42 s (10 atoms, 8×8×8 k-mesh) to 8.2 min (20 atoms, 256 k-points) on 16 vCPUs (Intel Xeon), summing to 30 min.", "phonopy, phonon spectrum and thermal properties from given force constants (10 atoms): 2 s on 4 vCPUs (AMD EPYC).", "phonopy, phonon density of states from given force constants (10 atoms): 2 s on 4 vCPUs (AMD EPYC).", "phonopy, phonon dispersion from given force constants (10 atoms): 1 s on 4 vCPUs (AMD EPYC).", "Together these used 8.1 vCPU-hours."]}}